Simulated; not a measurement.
{"material": "amorphous SiO₂/largely crystalline HfO₂ with an oxide layer of Nb, at 10.9×10¹⁴ cations/cm²", "family": "thinner and thicker dipole layers between amorphous silica and largely crystalline hafnia", "design": {"dopant": "Nb", "codopant": null, "share": 50, "cations": 12}, "added_cations_1e14_per_cm2": {"Nb": 10.88}, "method": "Learned potentials made this structure. NEP89 quenched the two films, and PET-MAD relaxed them, and then, with every mass set to 25 u, melted the middle of the stack at 5000 K, held it at 3200 K for 4.5 ps, cooled it to 1400 K in 9 ps and then to 100 K, and relaxed it. r²SCAN at 500 eV (PAW, Γ point, dipole correction) then relaxed it for up to 12 steps, towards 0.12 eV/Å. Atoms tagged 0 stayed where the potentials put them, and those tagged 2 moved as one body. The undoped stacks' and crystalline oxides' values were calculated beforehand in the DFT code, with the same PAW files. A threshold shift is the vacuum step of a blank, which is the same stack with a layer of HfO₂, less this stack's. The blank's layer has as many cations as this one. What HSE06 adds to the blank is taken from a blank with eight. No cell was tested for whether bonds still join the silica to the hafnia.", "check_against_measurements": "At this dose the method failed its check. With La, Al and Y, mean shifts from the blank were 0.37 V off, where predicting no shift gives 0.29, though the three came out in the measured order. From the stack with no layer, which wasn't the check's zero, they were 0.20 V off. The measured values were interpolated or scaled from other doses, and the other elements and quantities are unchecked at this one. No measured shift was compared for Nb.", "limits": "There is no silicon channel, gate metal or fixed charge, and the layer was put at the interface by hand. The potentials have no explicit long-range electrostatics. PET-MAD's energies favour large dipoles more than r²SCAN's do, so it probably exaggerates differences between layers. The slab's free faces can set its gap. The melt's height is fixed by an assumed volume for each oxide, which the added thickness mostly repeats.", "note": "This is one small glass. Its step scatters from glass to glass by 0.6 to 1.2 V, depending on the layer, so only the mean of many is a prediction. A state's shares are as the DFT code divides it among the atoms, and another division would give other shares.", "zero_of_the_shifts": "The blank only adds HfO₂ to HfO₂, which should shift nothing, yet its vacuum step lies 0.41 ± 0.05 V from that of the stack with no layer, for an unknown cause. So the zero of these shifts is unsure by about that much, and those from the blank were mostly more negative than the measured ones.", "threshold_shift_of_all_cells_V": {"mean": -0.447, "standard_error": 0.063, "cells": 127, "mean_from_the_stack_with_no_layer": -0.03}, "r2SCAN": {"vacuum_step_hafnia_less_silica_eV": -2.482, "slab_gap_eV": 3.14, "highest_filled_state_shares": {"O": 0.93, "Si": 0.02, "Hf": 0.0, "Nb": 0.05}, "lowest_empty_state_shares": {"O": 0.31, "Si": 0.0, "Hf": 0.04, "Nb": 0.65}, "threshold_shift_V": 0.672, "largest_force_left_eV_per_angstrom": 0.596, "dopants": {"Nb": {"effective_coordination_number": 4.78, "oxygen_bond_angstrom": 1.934, "share_of_its_oxygens_on_Si": 0.31, "share_of_its_oxygens_on_Hf": 0.4}}, "Si_O_Si_bridges": 41, "oxygens_on_one_Si": 14, "O_O_bonds": 0}, "structure_from_the_learned_potentials": {"cell_angstrom": [10.5, 10.5, 31.0], "elements": "O Si Si Si O O O Si O O O Si Si O Si O Si Si Si O Si O O Si O O O Si Si O O O O O Si O O Si O O Si O O O O Si O O Si O O O O Si O Si O O O Si Si O O Si O O O O O O O O Hf O O Hf O O O O Hf O O Hf Hf O Hf O O O Hf O Hf O O O O O Hf O Hf O O O Hf O O Hf O O Hf Hf O O Hf O O O O Hf Hf O O O O Hf O Hf O O Hf O O O Hf O O O Hf O Hf O O Hf O O O O Nb Nb O O O Nb Nb O O O Nb O O Nb Nb Nb O Nb Nb O O O Nb O O O O O O O Nb O O O O O O O", "tags": "111000111110010001101110010110011100010110000011001010110000011100100001212122111212211222111112212121112212111121222211221111222212112222221121111111111111111111111111111111111111111111", "positions_angstrom": [[2.055, 10.322, 12.936], [0.22, 6.143, 16.329], [6.317, 7.523, 9.0], [1.159, 3.825, 5.791], [6.919, 7.622, 5.807], [6.469, 1.469, 6.028], [9.928, 4.258, 9.725], [8.671, 3.715, 10.617], [8.91, 10.251, 15.134], [7.775, 0.584, 10.919], [4.004, 10.394, 11.085], [8.874, 3.632, 6.116], [10.361, 4.846, 8.292], [2.328, 9.594, 15.536], [3.841, 4.795, 5.595], [1.033, 4.197, 7.378], [7.846, 0.888, 6.706], [7.151, 1.34, 9.62], [4.718, 10.152, 9.662], [4.77, 3.497, 5.196], [7.434, 6.331, 11.716], [9.243, 2.646, 11.673], [1.618, 5.916, 17.14], [8.081, 8.376, 6.691], [1.217, 0.791, 8.028], [9.37, 5.536, 17.04], [1.856, 8.238, 7.209], [2.096, 0.302, 14.471], [0.704, 10.334, 9.291], [8.982, 2.022, 6.41], [10.392, 9.069, 8.66], [4.748, 3.071, 12.8], [5.512, 8.753, 9.658], [7.812, 4.775, 11.473], [2.26, 1.358, 6.925], [3.602, 4.779, 7.194], [3.718, 9.927, 8.418], [9.69, 0.948, 14.372], [2.317, 4.683, 5.002], [7.585, 2.901, 9.694], [2.713, 9.611, 11.652], [7.567, 8.204, 8.25], [1.594, 2.268, 5.776], [10.159, 4.002, 5.165], [4.715, 6.122, 5.273], [6.066, 3.047, 6.079], [3.154, 5.596, 12.513], [5.576, 1.017, 9.513], [0.318, 7.854, 7.684], [0.245, 6.421, 8.458], [10.255, 0.748, 10.202], [8.157, 9.908, 6.149], [9.618, 0.442, 12.845], [4.162, 3.597, 8.136], [6.902, 8.549, 15.868], [2.695, 7.019, 13.143], [7.372, 3.883, 5.555], [3.384, 2.216, 7.737], [7.768, 0.681, 8.291], [3.17, 9.232, 7.042], [5.41, 7.195, 6.283], [4.062, 3.964, 9.712], [6.732, 6.68, 10.3], [9.251, 1.06, 11.418], [5.585, 6.609, 7.798], [2.811, 0.039, 6.149], [1.713, 9.62, 10.368], [9.612, 7.793, 6.563], [8.996, 4.578, 7.439], [4.389, 8.449, 6.351], [5.712, 3.369, 7.651], [8.807, 7.077, 12.14], [4.212, 0.018, 25.569], [7.019, 5.069, 19.045], [5.684, 0.019, 24.184], [2.771, 10.468, 21.764], [2.92, 8.776, 25.941], [8.205, 7.017, 23.99], [2.251, 9.149, 18.326], [10.243, 1.696, 18.977], [2.408, 5.35, 18.904], [8.208, 3.518, 23.991], [2.436, 1.6, 17.994], [4.212, 3.519, 25.572], [6.796, 5.271, 24.475], [3.917, 8.833, 21.165], [4.347, 2.277, 18.56], [5.68, 7.02, 24.182], [0.113, 1.768, 25.992], [0.113, 8.77, 25.994], [5.929, 0.48, 20.829], [4.997, 3.325, 20.469], [8.223, 3.413, 21.946], [7.137, 1.654, 22.231], [1.548, 5.648, 22.447], [2.959, 0.02, 23.983], [5.36, 8.767, 25.997], [1.718, 8.702, 22.4], [9.464, 3.518, 25.572], [6.611, 3.054, 14.947], [1.546, 5.273, 24.47], [9.73, 1.834, 21.918], [5.15, 1.672, 16.826], [0.345, 4.455, 19.125], [1.55, 1.771, 24.468], [0.428, 7.022, 24.179], [4.065, 6.534, 19.995], [6.8, 1.769, 24.477], [5.656, 0.324, 14.632], [9.916, 4.552, 21.689], [3.026, 6.968, 21.82], [10.455, 6.586, 21.532], [5.684, 3.52, 24.185], [6.919, 4.902, 22.188], [1.548, 8.771, 24.467], [0.433, 0.02, 24.178], [0.111, 5.27, 25.994], [5.358, 5.27, 25.998], [1.891, 1.911, 22.29], [3.576, 3.209, 21.97], [9.462, 7.019, 25.571], [8.21, 0.013, 23.991], [1.296, 0.253, 20.383], [8.3, 0.155, 20.076], [0.218, 4.839, 12.18], [8.885, 0.009, 22.014], [2.957, 3.521, 23.988], [9.467, 0.017, 25.571], [8.171, 5.271, 25.945], [8.173, 1.771, 25.946], [0.427, 2.937, 20.583], [2.917, 5.275, 25.941], [7.024, 9.494, 21.9], [10.326, 10.122, 17.398], [6.798, 8.769, 24.475], [2.953, 7.028, 23.985], [0.432, 3.521, 24.179], [2.921, 1.772, 25.94], [4.209, 7.021, 25.57], [5.361, 1.769, 25.997], [4.196, 8.668, 19.073], [6.768, 5.567, 15.991], [8.171, 8.768, 25.948], [5.643, 5.284, 20.607], [9.152, 2.444, 14.758], [6.464, 1.707, 19.226], [8.441, 5.212, 14.182], [3.287, 8.172, 12.164], [10.166, 6.082, 13.186], [4.661, 2.602, 14.698], [3.642, 7.142, 17.719], [4.417, 1.258, 22.062], [4.092, 0.433, 19.716], [1.262, 0.293, 18.498], [5.895, 10.366, 16.297], [8.391, 8.346, 18.245], [8.99, 7.487, 15.176], [0.394, 5.438, 14.929], [9.033, 8.979, 16.532], [7.69, 0.304, 17.266], [4.52, 9.365, 17.06], [8.845, 4.921, 18.811], [2.521, 7.923, 16.43], [7.802, 8.362, 20.116], [9.143, 6.474, 19.912], [7.205, 6.862, 14.846], [8.101, 3.848, 15.468], [3.083, 7.159, 14.778], [6.68, 7.099, 20.686], [6.116, 9.303, 19.441], [3.541, 3.917, 11.608], [1.106, 7.33, 13.119], [0.43, 7.817, 16.451], [9.407, 8.539, 21.437], [2.191, 2.891, 11.654], [3.775, 4.132, 18.262], [3.974, 4.016, 15.353], [0.701, 0.974, 14.881], [8.28, 1.564, 18.553], [2.324, 3.697, 20.458], [1.519, 6.804, 20.307], [6.473, 6.633, 13.052], [8.615, 3.234, 19.933], [8.32, 3.178, 17.39], [3.186, 1.436, 14.672], [4.19, 5.228, 22.141]]}, "structure_after_r2SCAN": {"cell_angstrom": [10.5, 10.5, 31.0], "elements": "O Si Si Si O O O Si O O O Si Si O Si O Si Si Si O Si O O Si O O O Si Si O O O O O Si O O Si O O Si O O O O Si O O Si O O O O Si O Si O O O Si Si O O Si O O O O O O O O Hf O O Hf O O O O Hf O O Hf Hf O Hf O O O Hf O Hf O O O O O Hf O Hf O O O Hf O O Hf O O Hf Hf O O Hf O O O O Hf Hf O O O O Hf O Hf O O Hf O O O Hf O O O Hf O Hf O O Hf O O O O Nb Nb O O O Nb Nb O O O Nb O O Nb Nb Nb O Nb Nb O O O Nb O O O O O O O Nb O O O O O O O", "tags": "111000111110010001101110010110011100010110000011001010110000011100100001212122111212211222111112212121112212111121222211221111222212112222221121111111111111111111111111111111111111111111", "positions_angstrom": [[2.182, 9.875, 13.071], [0.408, 5.848, 15.993], [6.314, 7.522, 8.991], [1.159, 3.825, 5.791], [6.919, 7.622, 5.807], [6.469, 1.469, 6.028], [9.996, 4.086, 9.647], [8.74, 3.62, 10.555], [9.526, 9.702, 14.793], [7.78, 0.539, 10.931], [3.982, 10.348, 11.094], [8.874, 3.632, 6.116], [10.361, 4.846, 8.292], [2.242, 9.536, 15.844], [3.841, 4.795, 5.595], [1.033, 4.197, 7.378], [7.846, 0.888, 6.706], [7.147, 1.294, 9.628], [4.708, 10.136, 9.668], [4.77, 3.497, 5.196], [7.338, 6.195, 11.708], [9.25, 2.587, 11.684], [1.845, 5.565, 16.795], [8.081, 8.376, 6.691], [1.217, 0.791, 8.028], [9.734, 4.91, 16.719], [1.856, 8.238, 7.209], [2.273, 0.039, 14.534], [0.675, 10.361, 9.257], [8.982, 2.022, 6.41], [10.392, 9.069, 8.66], [4.792, 2.878, 12.623], [5.517, 8.75, 9.651], [7.947, 4.767, 11.323], [2.26, 1.358, 6.925], [3.602, 4.779, 7.194], [3.718, 9.927, 8.418], [9.999, 0.609, 14.137], [2.317, 4.683, 5.002], [7.588, 2.847, 9.699], [2.713, 9.492, 11.593], [7.567, 8.204, 8.25], [1.594, 2.268, 5.776], [10.159, 4.002, 5.165], [4.715, 6.122, 5.273], [6.066, 3.047, 6.079], [3.125, 5.457, 12.447], [5.57, 0.997, 9.546], [0.318, 7.854, 7.684], [0.245, 6.421, 8.458], [10.168, 0.842, 10.009], [8.157, 9.908, 6.149], [9.913, 0.248, 12.578], [4.162, 3.597, 8.136], [7.262, 8.115, 15.533], [2.703, 6.943, 12.912], [7.372, 3.883, 5.555], [3.384, 2.216, 7.737], [7.768, 0.681, 8.291], [3.17, 9.232, 7.042], [5.41, 7.195, 6.283], [4.046, 3.948, 9.708], [6.721, 6.697, 10.319], [9.286, 1.016, 11.33], [5.585, 6.609, 7.798], [2.811, 0.039, 6.149], [1.626, 9.707, 10.415], [9.612, 7.793, 6.563], [8.996, 4.578, 7.439], [4.389, 8.449, 6.351], [5.712, 3.369, 7.651], [8.57, 6.977, 12.452], [4.63, -0.62, 25.152], [7.503, 4.424, 18.747], [6.102, -0.619, 23.768], [3.2, 9.856, 21.313], [3.338, 8.138, 25.525], [8.623, 6.379, 23.573], [2.606, 8.552, 18.152], [10.844, 1.264, 18.628], [2.838, 4.86, 18.439], [8.626, 2.88, 23.574], [2.857, 1.127, 17.651], [4.63, 2.881, 25.155], [7.214, 4.633, 24.059], [4.343, 8.211, 20.808], [4.754, 1.765, 18.266], [6.098, 6.382, 23.765], [0.531, 1.13, 25.576], [0.531, 8.132, 25.578], [6.394, -0.083, 20.391], [5.504, 2.651, 20.122], [8.637, 2.8, 21.528], [7.589, 1.019, 21.837], [1.968, 5.003, 22.025], [3.377, -0.618, 23.567], [5.778, 8.129, 25.58], [2.116, 8.064, 21.979], [9.882, 2.88, 25.156], [6.714, 2.797, 14.837], [1.964, 4.635, 24.053], [10.191, 1.246, 21.588], [5.465, 1.181, 16.501], [0.813, 3.917, 18.8], [1.968, 1.133, 24.052], [0.846, 6.384, 23.762], [4.524, 5.96, 19.61], [7.218, 1.131, 24.06], [6.033, -0.235, 14.255], [10.28, 3.992, 21.267], [3.462, 6.342, 21.419], [10.902, 6.017, 21.122], [6.102, 2.882, 23.768], [7.315, 4.258, 21.796], [1.966, 8.133, 24.051], [0.851, -0.618, 23.762], [0.529, 4.632, 25.578], [5.776, 4.632, 25.581], [2.315, 1.306, 21.886], [4.031, 2.582, 21.582], [9.88, 6.381, 25.155], [8.628, -0.625, 23.575], [1.775, -0.282, 19.916], [8.815, -0.431, 19.684], [0.303, 4.934, 11.805], [9.346, -0.573, 21.634], [3.375, 2.883, 23.571], [9.885, -0.621, 25.154], [8.589, 4.633, 25.529], [8.591, 1.133, 25.53], [0.931, 2.334, 20.27], [3.335, 4.637, 25.524], [7.484, 8.898, 21.461], [10.305, 9.884, 17.354], [7.216, 8.131, 24.058], [3.371, 6.39, 23.569], [0.85, 2.883, 23.763], [3.339, 1.134, 25.524], [4.627, 6.383, 25.153], [5.779, 1.131, 25.581], [4.631, 8.076, 18.733], [7.064, 5.167, 15.856], [8.589, 8.13, 25.531], [6.055, 4.663, 20.195], [9.162, 1.952, 14.502], [6.977, 1.058, 18.793], [8.67, 4.748, 13.972], [3.276, 7.971, 11.796], [10.255, 5.959, 13.026], [4.805, 2.365, 14.472], [3.942, 6.563, 17.391], [4.842, 0.632, 21.666], [4.538, -0.181, 19.332], [1.667, -0.208, 18.003], [6.103, 9.91, 15.935], [8.707, 7.778, 17.938], [9.324, 6.86, 15.133], [0.716, 5.2, 14.564], [9.225, 8.539, 16.254], [7.943, -0.248, 16.784], [4.725, 8.777, 16.646], [9.339, 4.26, 18.512], [2.755, 7.587, 16.313], [8.218, 7.713, 19.811], [9.576, 5.926, 19.53], [7.455, 6.392, 14.611], [8.32, 3.432, 15.303], [3.175, 7.225, 14.497], [7.087, 6.46, 20.38], [6.537, 8.684, 19.078], [3.5, 3.782, 11.556], [1.114, 7.286, 12.946], [0.661, 7.502, 16.32], [9.838, 7.928, 21.105], [2.154, 2.747, 11.609], [4.302, 3.654, 17.941], [3.976, 3.673, 15.168], [0.961, 0.962, 14.716], [8.863, 0.848, 18.146], [2.837, 3.044, 20.032], [1.986, 6.2, 19.902], [6.346, 6.16, 13.022], [9.096, 2.534, 19.549], [8.781, 2.58, 17.101], [3.566, 0.949, 14.56], [4.616, 4.599, 21.736]]}, "run_times": ["melt and quench of 2 cells with the learned potential PET-MAD, 64 runs (186 atoms): 3,165 to 6,610 s each on 4 vCPUs (AMD EPYC, Intel Xeon).", "r²SCAN relaxation, 128 runs (186 atoms): 113 to 1,153 s each on 16 vCPUs (AMD EPYC, Intel Xeon).", "HSE06 single point, 4 runs (186 atoms): 591 to 1,228 s each on 16 vCPUs (AMD EPYC, Intel Xeon)."]}